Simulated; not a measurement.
{"material": "amorphous SiO₂/largely crystalline HfO₂ with an oxide layer of 50% Be and 50% Nb, at 10.9×10¹⁴ cations/cm²", "family": "thinner and thicker dipole layers between amorphous silica and largely crystalline hafnia", "design": {"dopant": "Nb", "codopant": "Be", "share": 50, "cations": 12}, "added_cations_1e14_per_cm2": {"Be": 5.44, "Nb": 5.44}, "method": "Learned potentials made this structure. NEP89 quenched the two films, and PET-MAD relaxed them, and then, with every mass set to 25 u, melted the middle of the stack at 5000 K, held it at 3200 K for 4.5 ps, cooled it to 1400 K in 9 ps and then to 100 K, and relaxed it. r²SCAN at 500 eV (PAW, Γ point, dipole correction) then relaxed it for up to 12 steps, towards 0.12 eV/Å. Atoms tagged 0 stayed where the potentials put them, and those tagged 2 moved as one body. The undoped stacks' and crystalline oxides' values were calculated beforehand in the DFT code, with the same PAW files. A threshold shift is the vacuum step of a blank, which is the same stack with a layer of HfO₂, less this stack's. The blank's layer has as many cations as this one. What HSE06 adds to the blank is taken from a blank with eight. No cell was tested for whether bonds still join the silica to the hafnia.", "check_against_measurements": "At this dose the method failed its check. With La, Al and Y, mean shifts from the blank were 0.37 V off, where predicting no shift gives 0.29, though the three came out in the measured order. From the stack with no layer, which wasn't the check's zero, they were 0.20 V off. The measured values were interpolated or scaled from other doses, and the other elements and quantities are unchecked at this one. No measured shift was compared for Be. No measured shift was compared for Nb.", "limits": "There is no silicon channel, gate metal or fixed charge, and the layer was put at the interface by hand. The potentials have no explicit long-range electrostatics. PET-MAD's energies favour large dipoles more than r²SCAN's do, so it probably exaggerates differences between layers. The slab's free faces can set its gap. The melt's height is fixed by an assumed volume for each oxide, which the added thickness mostly repeats.", "note": "This is one small glass. Its step scatters from glass to glass by 0.6 to 1.2 V, depending on the layer, so only the mean of many is a prediction. A state's shares are as the DFT code divides it among the atoms, and another division would give other shares.", "zero_of_the_shifts": "The blank only adds HfO₂ to HfO₂, which should shift nothing, yet its vacuum step lies 0.41 ± 0.05 V from that of the stack with no layer, for an unknown cause. So the zero of these shifts is unsure by about that much, and those from the blank were mostly more negative than the measured ones. This layer's mean shift is negative from the blank and positive from the stack with no layer, so the calculation doesn't show which way it moves a threshold.", "threshold_shift_of_all_cells_V": {"mean": -0.128, "standard_error": 0.07, "cells": 126, "mean_from_the_stack_with_no_layer": 0.292}, "r2SCAN": {"vacuum_step_hafnia_less_silica_eV": -1.905, "slab_gap_eV": 3.737, "highest_filled_state_shares": {"O": 0.95, "Si": 0.01, "Hf": 0.03, "Be": 0.01, "Nb": 0.0}, "lowest_empty_state_shares": {"O": 0.31, "Si": 0.02, "Hf": 0.02, "Be": 0.0, "Nb": 0.64}, "threshold_shift_V": 0.552, "largest_force_left_eV_per_angstrom": 0.072, "dopants": {"Be": {"effective_coordination_number": 3.57, "oxygen_bond_angstrom": 1.606, "share_of_its_oxygens_on_Si": 0.32, "share_of_its_oxygens_on_Hf": 0.55}, "Nb": {"effective_coordination_number": 4.24, "oxygen_bond_angstrom": 1.896, "share_of_its_oxygens_on_Si": 0.19, "share_of_its_oxygens_on_Hf": 0.56}}, "Si_O_Si_bridges": 42, "oxygens_on_one_Si": 12, "O_O_bonds": 0}, "structure_from_the_learned_potentials": {"cell_angstrom": [10.5, 10.5, 30.0], "elements": "O O O O Si Si O Si Si Si Si O O Si O O O O Si O O O Si O O O Si Si O Si Si Si Si O O O O Si O O O Si O Si O O O O Si O O O O O O Si Si O Si O O O O O Si O O O O Si O O Hf O O O O O O O O O O O O O O Hf O Hf O Hf O O Hf O O O O O Hf Hf O Hf O O O O O Hf O Hf Hf Hf O Hf O Hf O Hf O O O O O O Hf Hf Hf O Hf O O O Hf Hf Hf O O O O Hf Hf O Be O Nb O O O Nb O O Be O O O Nb O O Be O Be O Nb O O Nb O O O O Nb Be O O Be", "tags": "111001101011111101001001001001000101011101111011100000110100111010100101112111121122211222112212121121212222222112221212121211122212112121121112111111111111111111111111111111111", "positions_angstrom": [[1.651, 3.267, 10.792], [7.816, 7.711, 13.462], [1.692, 5.529, 13.678], [1.158, 9.436, 7.386], [10.282, 9.322, 8.192], [7.193, 4.589, 11.451], [6.947, 2.122, 14.076], [3.871, 9.848, 6.7], [1.746, 5.763, 15.418], [7.702, 5.45, 6.652], [4.38, 10.478, 9.466], [4.169, 7.085, 10.833], [1.366, 5.882, 11.084], [6.586, 8.636, 13.064], [3.299, 10.196, 14.012], [10.45, 3.342, 12.796], [6.388, 6.367, 6.452], [4.951, 2.702, 17.646], [8.786, 3.986, 9.045], [4.925, 8.612, 6.53], [10.249, 4.511, 9.461], [4.45, 1.598, 9.022], [5.206, 7.167, 7.213], [1.939, 1.68, 12.942], [5.641, 7.363, 8.778], [8.546, 9.056, 5.612], [3.862, 8.352, 11.782], [4.771, 2.083, 7.508], [7.656, 3.997, 5.917], [1.262, 4.649, 10.034], [1.164, 9.407, 5.774], [3.706, 4.853, 8.108], [9.131, 0.048, 6.015], [4.779, 4.94, 9.323], [3.899, 6.18, 7.173], [0.129, 1.166, 11.199], [9.299, 10.493, 7.645], [0.901, 2.364, 11.934], [6.791, 9.076, 11.528], [10.33, 6.937, 12.908], [9.624, 7.906, 7.732], [9.83, 10.282, 10.967], [2.393, 7.956, 12.423], [5.944, 2.213, 12.756], [5.982, 10.2, 9.404], [0.422, 7.996, 5.366], [3.868, 9.768, 10.898], [6.564, 5.956, 10.869], [5.306, 6.337, 9.971], [3.931, 3.467, 7.276], [6.352, 2.299, 7.376], [4.395, 0.877, 6.465], [0.125, 0.099, 5.308], [2.744, 9.601, 5.515], [4.951, 8.25, 13.049], [3.145, 1.319, 13.911], [9.46, 7.758, 6.096], [8.413, 0.261, 10.311], [7.792, 2.586, 6.722], [8.871, 6.288, 5.876], [6.052, 3.703, 12.168], [7.897, 3.635, 10.335], [5.687, 4.174, 15.231], [8.246, 1.367, 5.733], [6.908, 10.451, 10.704], [8.867, 2.793, 7.934], [9.083, 0.258, 15.476], [2.251, 5.004, 8.807], [7.91, 5.144, 8.257], [1.4, 6.662, 12.495], [3.472, 9.816, 8.288], [0.059, 9.438, 9.765], [1.94, 2.886, 19.515], [2.533, 9.924, 16.689], [1.476, 9.535, 24.689], [7.553, 2.502, 16.541], [9.108, 5.617, 17.659], [2.245, 2.474, 17.621], [5.783, 6.082, 20.569], [6.718, 6.037, 24.691], [3.413, 7.616, 18.843], [7.492, 4.304, 19.883], [1.79, 7.785, 22.872], [9.534, 9.54, 24.639], [9.53, 6.044, 24.646], [3.4, 4.493, 19.061], [0.316, 2.287, 20.468], [5.571, 0.788, 24.26], [4.321, 4.295, 22.679], [8.163, 6.041, 23.17], [5.89, 7.736, 18.72], [7.352, 6.161, 19.037], [4.321, 0.788, 22.674], [7.046, 4.29, 22.876], [6.887, 2.765, 18.645], [7.045, 0.789, 22.875], [3.209, 6.084, 21.03], [4.277, 6.047, 24.637], [8.799, 6.138, 20.803], [10.058, 8.05, 16.638], [5.575, 4.289, 24.263], [4.407, 0.72, 20.529], [7.045, 7.789, 22.878], [4.683, 4.365, 20.65], [1.794, 0.788, 22.872], [9.573, 0.789, 22.685], [9.532, 2.539, 24.64], [6.72, 9.539, 24.692], [1.791, 4.291, 22.866], [2.909, 9.537, 23.156], [4.278, 9.54, 24.629], [9.443, 0.802, 20.376], [4.527, 7.75, 20.549], [0.328, 0.787, 24.266], [9.572, 4.291, 22.686], [5.57, 7.788, 24.264], [1.403, 6.172, 17.336], [0.329, 4.288, 24.267], [5.066, 0.174, 18.664], [0.326, 7.786, 24.27], [4.389, 6.178, 16.991], [1.475, 6.034, 24.69], [8.329, 9.586, 20.986], [1.475, 2.541, 24.683], [2.881, 1.873, 15.413], [3.208, 2.651, 21.067], [3.688, 1.028, 17.333], [2.911, 6.039, 23.158], [8.161, 9.539, 23.168], [4.278, 2.54, 24.628], [9.451, 4.058, 20.476], [6.719, 2.539, 24.687], [9.973, 0.108, 18.394], [5.642, 9.495, 20.801], [8.163, 2.539, 23.166], [9.72, 8.046, 20.591], [2.91, 2.54, 23.154], [5.532, 2.534, 20.244], [8.432, 2.442, 21.154], [9.573, 7.786, 22.686], [0.865, 7.25, 19.846], [9.78, 4.952, 13.639], [6.887, 9.564, 19.188], [4.32, 7.787, 22.676], [4.668, 7.556, 17.654], [7.37, 9.791, 17.079], [9.288, 3.839, 16.743], [6.323, 1.15, 11.621], [8.283, 5.092, 12.475], [0.304, 3.086, 16.14], [3.321, 8.886, 15.41], [4.798, 8.515, 16.351], [4.46, 1.965, 13.268], [1.884, 10.073, 20.239], [9.636, 9.392, 12.258], [6.658, 9.916, 14.099], [7.625, 0.933, 19.244], [9.312, 9.683, 16.963], [8.418, 8.052, 18.983], [2.629, 0.762, 19.403], [10.248, 6.522, 16.895], [9.093, 3.078, 18.497], [7.063, 3.393, 15.117], [2.664, 4.455, 15.854], [4.674, 4.425, 16.696], [6.36, 4.784, 17.835], [0.427, 9.782, 20.631], [7.027, 0.601, 15.469], [8.418, 4.242, 15.032], [5.299, 0.718, 16.016], [2.356, 7.283, 15.283], [3.102, 9.474, 21.027], [2.098, 6.157, 19.06], [9.211, 8.072, 12.858], [0.065, 5.629, 15.521], [0.836, 4.632, 19.672], [1.924, 2.967, 16.143]]}, "structure_after_r2SCAN": {"cell_angstrom": [10.5, 10.5, 30.0], "elements": "O O O O Si Si O Si Si Si Si O O Si O O O O Si O O O Si O O O Si Si O Si Si Si Si O O O O Si O O O Si O Si O O O O Si O O O O O O Si Si O Si O O O O O Si O O O O Si O O Hf O O O O O O O O O O O O O O Hf O Hf O Hf O O Hf O O O O O Hf Hf O Hf O O O O O Hf O Hf Hf Hf O Hf O Hf O Hf O O O O O O Hf Hf Hf O Hf O O O Hf Hf Hf O O O O Hf Hf O Be O Nb O O O Nb O O Be O O O Nb O O Be O Be O Nb O O Nb O O O O Nb Be O O Be", "tags": "111001101011111101001001001001000101011101111011100000110100111010100101112111121122211222112212121121212222222112221212121211122212112121121112111111111111111111111111111111111", "positions_angstrom": [[1.664, 3.38, 10.866], [7.856, 7.78, 13.468], [1.836, 5.626, 13.525], [1.158, 9.436, 7.386], [10.282, 9.322, 8.192], [7.265, 4.653, 11.45], [7.052, 2.24, 14.124], [3.871, 9.848, 6.7], [1.91, 5.86, 15.177], [7.702, 5.45, 6.652], [4.409, 10.486, 9.452], [4.22, 7.096, 10.876], [1.3, 6.008, 10.994], [6.635, 8.729, 13.086], [3.397, 10.318, 14.103], [10.51, 3.392, 12.897], [6.388, 6.367, 6.452], [5.093, 2.876, 17.73], [8.786, 3.986, 9.045], [4.925, 8.612, 6.53], [10.25, 4.506, 9.455], [4.45, 1.598, 9.022], [5.206, 7.167, 7.213], [2.035, 1.77, 12.975], [5.641, 7.363, 8.778], [8.546, 9.056, 5.612], [3.925, 8.401, 11.779], [4.771, 2.083, 7.508], [7.656, 3.997, 5.917], [1.249, 4.701, 10.026], [1.164, 9.407, 5.774], [3.706, 4.853, 8.108], [9.131, 0.048, 6.015], [4.775, 4.953, 9.333], [3.899, 6.18, 7.173], [0.201, 1.23, 11.242], [9.299, 10.493, 7.645], [0.954, 2.433, 11.993], [6.85, 9.19, 11.562], [10.396, 7.042, 12.938], [9.624, 7.906, 7.732], [9.866, 10.365, 10.973], [2.424, 8.058, 12.372], [6.033, 2.317, 12.811], [6.023, 10.257, 9.43], [0.422, 7.996, 5.366], [3.915, 9.8, 10.891], [6.611, 5.992, 10.847], [5.324, 6.343, 9.975], [3.931, 3.467, 7.276], [6.352, 2.299, 7.376], [4.395, 0.877, 6.465], [0.125, 0.099, 5.308], [2.744, 9.601, 5.515], [5.004, 8.338, 13.05], [3.232, 1.441, 13.972], [9.46, 7.758, 6.096], [8.453, 0.385, 10.339], [7.792, 2.586, 6.722], [8.871, 6.288, 5.876], [6.142, 3.816, 12.247], [7.908, 3.646, 10.346], [5.806, 4.315, 15.333], [8.246, 1.367, 5.733], [6.947, 10.558, 10.726], [8.867, 2.793, 7.934], [9.152, 0.395, 15.533], [2.251, 5.004, 8.807], [7.91, 5.144, 8.257], [1.421, 6.784, 12.394], [3.472, 9.816, 8.288], [0.053, 9.488, 9.768], [2.11, 3.106, 19.577], [2.625, 10.092, 16.783], [1.668, 9.761, 24.752], [7.687, 2.687, 16.595], [9.211, 5.779, 17.627], [2.426, 2.718, 17.672], [5.969, 6.299, 20.624], [6.91, 6.263, 24.754], [3.594, 7.807, 18.908], [7.678, 4.521, 19.915], [1.982, 8.01, 22.935], [9.725, 9.766, 24.702], [9.722, 6.27, 24.709], [3.559, 4.734, 19.115], [0.476, 2.491, 20.491], [5.762, 1.013, 24.323], [4.512, 4.52, 22.742], [8.354, 6.266, 23.233], [6.064, 7.94, 18.762], [7.529, 6.361, 19.058], [4.512, 1.013, 22.737], [7.238, 4.515, 22.939], [7.036, 2.955, 18.709], [7.237, 1.014, 22.938], [3.421, 6.284, 21.121], [4.468, 6.273, 24.7], [8.964, 6.367, 20.836], [10.138, 8.193, 16.568], [5.766, 4.514, 24.326], [4.578, 0.939, 20.59], [7.236, 8.015, 22.941], [4.853, 4.6, 20.705], [1.985, 1.013, 22.935], [9.764, 1.014, 22.748], [9.724, 2.764, 24.704], [6.911, 9.765, 24.755], [1.983, 4.517, 22.929], [3.1, 9.762, 23.219], [4.469, 9.766, 24.692], [9.607, 1.012, 20.405], [4.705, 7.961, 20.611], [0.52, 1.012, 24.33], [9.764, 4.517, 22.75], [5.762, 8.014, 24.327], [1.357, 6.479, 17.618], [0.52, 4.513, 24.33], [5.212, 0.369, 18.733], [0.518, 8.012, 24.333], [4.558, 6.372, 17.026], [1.666, 6.259, 24.753], [8.499, 9.8, 21.045], [1.667, 2.766, 24.746], [2.97, 2.032, 15.46], [3.377, 2.886, 21.128], [3.825, 1.214, 17.391], [3.103, 6.264, 23.221], [8.352, 9.765, 23.231], [4.47, 2.765, 24.691], [9.619, 4.266, 20.54], [6.911, 2.764, 24.75], [10.101, 0.254, 18.418], [5.812, 9.708, 20.868], [8.354, 2.764, 23.229], [9.895, 8.265, 20.645], [3.101, 2.766, 23.217], [5.706, 2.755, 20.318], [8.6, 2.655, 21.209], [9.765, 8.011, 22.749], [1.125, 7.467, 20.186], [9.84, 5.043, 13.65], [7.044, 9.768, 19.25], [4.512, 8.013, 22.739], [4.811, 7.743, 17.723], [7.466, 9.967, 17.137], [9.398, 3.982, 16.784], [6.372, 1.252, 11.663], [8.421, 5.176, 12.398], [0.426, 3.234, 16.203], [3.383, 9.03, 15.513], [4.893, 8.712, 16.41], [4.554, 2.076, 13.337], [2.054, 10.295, 20.302], [9.668, 9.471, 12.264], [6.722, 9.997, 14.146], [7.774, 1.132, 19.297], [9.413, 9.8, 17.018], [8.624, 8.281, 18.986], [2.793, 0.993, 19.474], [10.415, 6.682, 16.888], [9.245, 3.251, 18.547], [7.172, 3.516, 15.188], [2.762, 4.647, 15.856], [4.794, 4.609, 16.79], [6.462, 4.969, 17.932], [0.595, 10.019, 20.669], [7.129, 0.697, 15.494], [8.521, 4.393, 15.053], [5.411, 0.895, 16.071], [2.478, 7.368, 15.304], [3.27, 9.699, 21.086], [2.221, 6.388, 19.185], [9.25, 8.158, 12.871], [0.28, 5.778, 15.508], [1.0, 4.83, 19.782], [2.046, 3.148, 16.196]]}, "run_times": ["melt and quench of 2 cells with the learned potential PET-MAD, 64 runs (177 atoms): 2,100 to 5,420 s each on 4 vCPUs (AMD EPYC, Intel Xeon).", "r²SCAN relaxation, 127 runs (177 atoms): 115 to 738 s each on 16 vCPUs (AMD EPYC, Intel Xeon).", "HSE06 single point, 4 runs (177 atoms): 435 to 541 s each on 16 vCPUs (AMD EPYC)."]}